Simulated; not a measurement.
{"formula": "Sr2NiO4", "space_group": "Fd-3m", "property": "band gap", "method": {"name": "HSE06, without phonons or spin–orbit coupling", "program": "The DFT code, with its own PAW data", "known_error": "In our tests on 44 magnetic insulators of 3d metals, HSE06 missed the measured gap, mostly an edge of absorption, by 0.7 eV on average, and was usually too wide."}, "notes": ["HSE06 can hold up moments and open a false gap in a compound that is really a metal, as many with one d electron or a mixed valence are.", "The remaining notes are on the crystal's structure and ground state.", "r²SCAN+U can choose the wrong magnetic order, or give one to a crystal that really has none."], "caution": "The crystal's structure or ground state is in some doubt; see the notes after the results.", "structure": {"origin_choice": 2, "cell": {"a": 9.508}, "sites": [["Sr", "16c", 0, 0, 0], ["Ni", "8b", 0.375, 0.375, 0.375], ["O", "32e", 0.2619, 0.2619, 0.2619]], "relaxed_in": "r²SCAN+U (U = 2.4 eV on Ni)", "starting_structure": "a calculated one from the Open Quantum Materials Database"}, "values": {"band_gap_eV": 0.78, "gap_type": null, "least_direct_gap_eV": null, "sizes_of_the_largest_moments_within_atomic_spheres_μB": {"Ni": 2.17, "O": 0.41}}, "ground_state": {"method": "r²SCAN+U", "program": "dft", "energy_above_hull_meV_per_atom": 444, "band_gap_eV": 0.0, "magnetic_order": "ferromagnetic"}, "notes_on_the_results": {"notes": ["By itself the majority spin has a gap of 4.12 eV, and the minority spin one of 0.78.", "The band edges were sought over the whole zone, but the least direct gap wasn't.", "HSE06's state is the lowest that the DFT code found in a search among other orbitals, spin states and valences, in the ground state's cell and magnetic order.", "It lies 19 meV per atom below the state that HSE06 reaches without a search, which has no gap.", "Its electrons have less symmetry than the structure, which wasn't relaxed in that state.", "A distortion would probably widen the gap.", "The search can miss a lower state, and doesn't try orders of the charges or orbitals that need a larger cell.", "The gap is from a k-mesh of 64 points, and changes by under 1% on one of 216.", "The structure was relaxed as a metal's, since r²SCAN+U leaves it no gap.", "The remaining notes are on the crystal's structure and ground state.", "Another structure of this formula, one built by analogy with a form of Sr₂FeO₄, in space group I4/mmm, lies 411 meV per atom below the crystal.", "The Ni ions lie on a symmetry axis and, by a rough count from the net moment, may have their d level partly filled. Uniform strains that split it led to no clearly lower state, but no run started from a Jahn–Teller distortion that alternates from ion to ion. So r²SCAN+U could have missed a gap that needs such a distortion, or an order of the orbitals or charges.", "The crystal comes out as a metal with its U, which suits insulators: a U favours moments, and an order of charges or orbitals that would open a gap can be missed."]}, "run_times": {"this_property": ["HSE06 single point (14 atoms, 4×4×4 k-mesh, spin-polarised): 42 s on 16 vCPUs (Intel Xeon).", "HSE06 search for a lower state of the electrons (14 atoms, 4×4×4 k-mesh, spin-polarised): 14 min on 16 vCPUs (Intel Xeon).", "HSE06 single point with a search for the band edges (14 atoms, 4×4×4 k-mesh, spin-polarised): 80 s on 16 vCPUs (Intel Xeon).", "HSE06 single point with a search for the band edges, on a denser k-mesh (14 atoms, 6×6×6 k-mesh, spin-polarised): 3.8 min on 16 vCPUs (Intel Xeon).", "Together these used 5.4 vCPU-hours."]}}